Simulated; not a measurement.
{"formula": "Cr23C6", "space_group": "Fm-3m", "property": "relaxed structure and ground state", "method": {"name": "LDA", "program": "dft", "in_general": "The crystal is relaxed with density functional theory in a plane-wave PAW code, using LDA, the local density approximation, with spin. DFT starts from a learned potential's guess (PET-MAD or PET-OMat) where that lies near the starting structure, and from the starting structure too where the guess goes far. A few collinear magnetic orders are tried wherever a moment survives, and the relaxation keeps the starting symmetry unless such an order lowers it. All this is at 0 K, for perfectly ordered crystals, without zero-point energy, spin–orbit coupling, a Hubbard U or long-range dispersion forces.", "caveats": ["Its PAW files were made for PBE, and in tests two programs' LDA formation energies typically differed by 0.01 eV per atom, and by 0.02 in oxides."]}, "structure": {"cell": {"a": 10.348}, "sites": [["Cr", "4a", 0, 0, 0], ["Cr", "8c", 0.25, 0.25, 0.25], ["Cr", "32f", 0.381, 0.381, 0.381], ["Cr", "48h", 0, 0.1698, 0.1698], ["C", "24e", 0.2765, 0, 0]], "relaxed_in": "LDA", "starting_structure": "a measured one from the Crystallography Open Database", "before_relaxation": {"space_group": "Fm-3m", "cell": {"a": 10.65}, "sites": [["Cr", "4a", 0, 0, 0], ["Cr", "8c", 0.25, 0.25, 0.25], ["Cr", "32f", 0.3809, 0.3809, 0.3809], ["Cr", "48h", 0, 0.1699, 0.1699], ["C", "24e", 0.2765, 0, 0]]}}, "values": {"volume_Å3_per_atom": 9.55, "density_g_per_cm3": 7.6, "formation_energy_eV_per_atom": -0.15, "band_gap_eV": 0.0, "magnetic_order": "none"}, "measured": ["Measured at an unlisted temperature: a = 10.650 Å (Bowman et al., Acta Crystallographica B 28, 3102, 1972; COD 2107332). The relaxed volume is 8.3% smaller. In the measured cell, the relaxed fractional coordinates put every atom within 0.01 Å of its measured place."], "notes_on_the_results": {"notes": ["Relaxed Cr₂₃C₆: space group Fm-3m, 29 atoms in the primitive cell, 9.55 Å³ per atom, 7.60 g/cm³", "Neighbours: Cr1 has 12 Cr at 2.48 Å [cuboctahedron]. Cr2 has 16 Cr (4 at 2.35 and 12 at 2.84 Å). Cr3 has 3 C at 2.05 Å and 10 Cr (1 at 2.35, 3 at 2.46 and 6 at 2.56 Å). Cr4 has 2 C at 2.08 Å (154° apart) and 12 Cr at 2.35 to 2.84 Å. C has 8 Cr (4 at 2.05 and 4 at 2.08 Å) [CCr₈ square antiprism].", "Formation energy: −0.150 eV per atom, from bcc Cr (space group Im-3m) and graphite (space group P6_3/mmc).", "Magnetism: no moments. No lower state came from starting with parallel or opposed spins.", "Band gap (LDA): none, so it is a metal. The density of states at the Fermi level, averaged over about 0.1 eV, is 0.64 per eV per atom."]}, "run_times": {"this_calculation": ["The learned potential PET-OMat, first guess at the structure, which DFT may not use (29 atoms): 7 s on 4 vCPUs (Intel Xeon).", "LDA single point, 18 runs (29 atoms): from 7 s (5×5×5 k-mesh, light settings) to 83 s (5×5×5 k-mesh, spin-polarised, light settings) on 4 vCPUs (AMD EPYC), summing to 5.5 min.", "LDA single point, 4 runs (spin-polarised, light settings): from 37 s (58 atoms, 64 k-points) to 66 s (29 atoms, 5×5×5 k-mesh) on 16 vCPUs (AMD EPYC), summing to 3.5 min.", "LDA relaxation (29 atoms, 5×5×5 k-mesh, 6 steps): 11 s on 16 vCPUs (AMD EPYC).", "LDA single point with band energies (29 atoms, 6×6×6 k-mesh, bands at 47 k-points): 9 s on 16 vCPUs (AMD EPYC).", "Together these used 84 vCPU-minutes."]}}